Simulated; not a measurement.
{"formula": "La3NiPt3", "space_group": "Imm2", "property": "Bader charges", "method": {"name": "r²SCAN, with Bader's analysis of the density", "program": "our DFT code", "known_error": "In our tests on over 100 crystals, our DFT code's and VASP's mean charges of an element differed by 0.01 e in the median, and by about 0.3 e at most, in perchlorates, where our DFT code's match a calculation with all the electrons."}, "notes": ["Sites are numbered by element in the order of the structure's list, and are given only where an element's atoms differ by 0.05 e or more.", "A Bader charge is not an oxidation state: in a salt it's usually smaller, and in an alloy it also counts how the atoms share the space.", "Our own script averages the atoms' charges, and gives any maximum of the density on a bond between two like atoms of a non-metal or metalloid to those atoms.", "Electrons between the atoms, as in an electride, count as an atom's unless the density has a maximum there.", "The values leave out spin–orbit coupling."], "values": {"mean_charges_e": {"La": 1.53, "Ni": -0.39, "Pt": -1.4}, "charges_of_unlike_sites_e": {"La1": 1.43, "La2": 1.5, "La3": 1.64, "Pt1": -1.56, "Pt2": -1.41, "Pt3": -1.23}, "mean_basin_volumes_Å3": {"La": 21.8, "Ni": 16.5, "Pt": 27.7}}, "structure": {"cell": {"a": 4.086, "b": 4.326, "c": 18.67}, "sites": [["La", "2a", 0, 0, 0], ["La", "2a", 0, 0, 0.3638], ["La", "2b", 0, 0.5, 0.1817], ["Ni", "2b", 0, 0.5, 0.6089], ["Pt", "2a", 0, 0, 0.5366], ["Pt", "2a", 0, 0, 0.8371], ["Pt", "2b", 0, 0.5, 0.7386]], "relaxed_in": "r²SCAN", "starting_structure": "a calculated one from the Alexandria database"}, "ground_state": {"method": "r²SCAN", "program": "our DFT code", "energy_above_hull_meV_per_atom": 66, "magnetic_order": "none"}, "run_times": {"this_property": ["Our DFT code, r²SCAN single point with Bader charges (7 atoms, 560 k-points): 77 s on 4 vCPUs (Intel Xeon)."]}}